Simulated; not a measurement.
{"formula": "La2ZrO5", "space_group": "Pnma", "property": "Bader charges", "method": {"name": "r²SCAN, with Bader's analysis of the density", "program": "our DFT code", "known_error": "In our tests on over 100 crystals, our DFT code's and VASP's mean charges of an element differed by 0.01 e in the median, and by about 0.3 e at most, in perchlorates, where our DFT code's match a calculation with all the electrons."}, "notes": ["A Bader charge is not an oxidation state: in a salt it's usually smaller, and in an alloy it also counts how the atoms share the space.", "Our own script averages the atoms' charges, and gives any maximum of the density on a bond between two like atoms of a non-metal or metalloid to those atoms.", "The remaining notes are on the crystal's structure and ground state.", "The gap in r²SCAN is typically 20 to 30% too narrow, by our tests."], "values": {"mean_charges_e": {"La": 2.15, "Zr": 2.64, "O": -1.39}, "mean_basin_volumes_Å3": {"La": 18.9, "Zr": 10.7, "O": 15.4}}, "structure": {"cell": {"a": 7.765, "b": 3.907, "c": 16.525}, "sites": [["La", "4c", 0.1159, 0.25, 0.0832], ["La", "4c", 0.1322, 0.25, 0.7433], ["Zr", "4c", 0.1236, 0.25, 0.4289], ["O", "4c", 0.2882, 0.25, 0.3323], ["O", "4c", 0.3516, 0.25, 0.4986], ["O", "4c", 0.3922, 0.25, 0.6738], ["O", "4c", 0.4059, 0.25, 0.9671], ["O", "4c", 0.413, 0.25, 0.1518]], "relaxed_in": "r²SCAN", "starting_structure": "a calculated one from the Alexandria database"}, "ground_state": {"method": "r²SCAN", "program": "our DFT code", "energy_above_hull_meV_per_atom": 20, "magnetic_order": "none"}, "run_times": {"this_property": ["Our DFT code, r²SCAN single point with Bader charges (32 atoms, 80 k-points): 18 s on 16 vCPUs (AMD EPYC)."]}}